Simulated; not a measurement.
{"material": "amorphous SiO₂/largely crystalline HfO₂ with an oxide layer of 75% Te and 25% Sr", "family": "dipole layers between amorphous silica and largely crystalline hafnia", "design": {"dopant": "Sr", "codopant": "Te", "share": 75}, "added_cations_1e14_per_cm2": {"Sr": 1.81, "Te": 5.44}, "method": "Learned potentials made this structure. NEP89 quenched the two films, and PET-MAD relaxed them, and then, with every mass set to 25 u, melted the middle of the stack at 5000 K, held it at 3200 K for 4.5 ps, cooled it to 1400 K in 9 ps and then to 100 K, and relaxed it. r²SCAN at 500 eV (PAW, Γ point, dipole correction) then relaxed it for up to 12 steps, towards 0.12 eV/Å. Atoms tagged 0 stayed where the potentials put them, and those tagged 2 moved as one body. The undoped stacks' and crystalline oxides' values were calculated beforehand in the DFT code, with the same PAW files. A threshold shift is the vacuum step of a blank, which is the same stack with a layer of HfO₂, less this stack's.", "check_against_measurements": "This method missed its check: for six elements, differences between mean shifts were 0.32 V off, where 0.25 was allowed and predicting no change gives 0.44. That supports a large change's direction, and not its size. The other quantities are unchecked. Measured with Sr alone, in other stacks: the most negative of five caps of unknown dose (Kirsch et al., Applied Physics Letters, 2008), whose shifts were 0.25 to 0.6 V in size (Sivasubramani et al., VLSI Symposium 2007). No measured shift was compared for Te.", "limits": "There is no silicon channel, gate metal or fixed charge, and the layer was put at the interface by hand. The potentials have no explicit long-range electrostatics. PET-MAD's energies favour large dipoles more than r²SCAN's do, so it probably exaggerates differences between layers. The slab's free faces can set its gap. The melt's height is fixed by an assumed volume for each oxide, which the added thickness mostly repeats.", "note": "This is one small glass. Its step scatters from glass to glass by 0.6 to 1.2 V, depending on the layer, so only the mean of many is a prediction. A state's shares are as the DFT code divides it among the atoms, and another division would give other shares.", "zero_of_the_shifts": "The blank only adds HfO₂ to HfO₂, which should shift nothing, yet its vacuum step lies 0.26 ± 0.05 V from that of the stack with no layer, for an unknown cause. So the zero of these shifts is unsure by about that much, and those from the blank were mostly more negative than the measured ones.", "threshold_shift_of_all_cells_V": {"mean": -0.873, "standard_error": 0.079, "cells": 127, "mean_from_the_stack_with_no_layer": -0.61}, "r2SCAN": {"vacuum_step_hafnia_less_silica_eV": 1.383, "slab_gap_eV": 2.727, "highest_filled_state_shares": {"O": 0.79, "Si": 0.0, "Hf": 0.03, "Te": 0.17, "Sr": 0.0}, "lowest_empty_state_shares": {"O": 0.67, "Si": 0.24, "Hf": 0.0, "Te": 0.07, "Sr": 0.02}, "threshold_shift_V": -3.289, "largest_force_left_eV_per_angstrom": 0.086, "dopants": {"Sr": {"effective_coordination_number": 4.47, "oxygen_bond_angstrom": 2.508, "share_of_its_oxygens_on_Si": 0.58, "share_of_its_oxygens_on_Hf": 0.33}, "Te": {"effective_coordination_number": 3.5, "oxygen_bond_angstrom": 1.954, "share_of_its_oxygens_on_Si": 0.15, "share_of_its_oxygens_on_Hf": 0.75}}, "Si_O_Si_bridges": 45, "oxygens_on_one_Si": 6, "O_O_bonds": 0}, "structure_from_the_learned_potentials": {"cell_angstrom": [10.5, 10.5, 30.0], "elements": "O O O O O Si O Si O O O O Si O Si O Si O Si O O O O Si O Si Si Si O Si O O O Si O Si Si O Si Si O O Si O O Si O Si O O O O O O O Si Si O O O O Si O O O O O O Si O O Si O Hf O O O O Hf Hf O O Hf O O Hf O O Hf O Hf O O O O O Hf O Hf O O O O O O O Hf O O O Hf Hf Hf O O Hf O Hf Hf O O O Hf Hf Hf O O O O O O Hf Hf Hf O O Hf O O O O O O Hf O Te O O Te Te Sr Sr O O Te O O O O O O O Te Te O O", "tags": "0001011101010110011000000001011011100000001011011100110001011111101111011222212112112211212122221211222212212112211212122211112221121112111112121111111111111111111111", "positions_angstrom": [[1.98, 3.914, 8.024], [7.871, 2.614, 8.142], [5.545, 5.747, 6.646], [4.77, 7.581, 10.246], [4.013, 0.08, 6.066], [1.231, 0.947, 12.356], [1.532, 5.86, 12.623], [0.335, 5.25, 11.728], [9.98, 6.447, 5.264], [10.184, 0.42, 12.538], [4.756, 4.007, 8.414], [5.549, 0.922, 10.973], [0.583, 4.335, 8.754], [6.654, 9.21, 10.337], [3.373, 9.45, 12.044], [0.914, 9.46, 9.004], [7.845, 2.907, 6.527], [10.459, 3.766, 12.194], [2.053, 0.021, 9.621], [8.814, 4.104, 6.006], [8.344, 1.584, 5.692], [6.611, 7.559, 8.323], [1.002, 4.284, 5.611], [5.262, 9.753, 6.682], [1.362, 9.98, 6.49], [8.335, 0.04, 6.214], [10.143, 5.045, 6.105], [8.987, 0.118, 11.433], [5.351, 8.254, 6.059], [4.468, 3.857, 9.957], [9.337, 9.339, 10.613], [2.798, 0.661, 8.318], [9.317, 5.988, 11.697], [6.209, 10.127, 11.625], [1.268, 2.128, 13.475], [9.176, 7.733, 5.903], [5.084, 4.227, 6.844], [10.095, 8.07, 7.2], [2.203, 3.553, 6.436], [0.196, 9.522, 7.555], [6.27, 3.27, 6.276], [4.989, 9.603, 8.269], [4.843, 2.236, 11.576], [9.394, 0.018, 7.469], [8.711, 1.482, 10.518], [5.007, 6.291, 11.235], [2.123, 1.965, 6.131], [2.796, 6.765, 13.212], [7.608, 10.434, 12.361], [3.999, 5.292, 10.457], [6.756, 10.362, 6.553], [8.835, 9.25, 5.285], [4.332, 6.346, 12.708], [4.964, 9.442, 12.468], [10.26, 2.956, 8.927], [2.582, 0.539, 6.718], [6.294, 7.138, 6.776], [3.202, 9.754, 10.458], [7.734, 7.048, 6.095], [3.637, 10.423, 19.075], [8.286, 4.147, 10.243], [7.932, 4.945, 11.651], [5.754, 3.472, 10.925], [2.827, 7.062, 14.767], [1.354, 1.011, 10.712], [10.331, 5.324, 7.707], [2.532, 0.084, 12.875], [0.748, 5.202, 10.125], [8.74, 2.746, 9.523], [3.581, 2.612, 10.519], [3.7, 4.014, 6.028], [5.651, 8.526, 9.292], [5.274, 10.035, 20.884], [1.771, 7.295, 23.208], [5.269, 0.612, 24.736], [0.021, 0.925, 22.909], [5.268, 3.419, 24.673], [1.837, 7.712, 21.152], [8.772, 2.045, 23.203], [3.378, 3.882, 20.697], [2.018, 3.029, 17.14], [1.769, 0.612, 24.731], [3.491, 8.91, 20.533], [5.334, 2.334, 21.099], [5.272, 8.672, 24.682], [5.272, 7.296, 23.212], [10.242, 4.686, 18.613], [1.726, 2.23, 21.016], [3.522, 9.96, 24.307], [5.241, 4.937, 20.923], [0.023, 9.962, 24.305], [10.433, 7.454, 19.036], [3.52, 0.926, 22.915], [8.771, 5.859, 24.733], [5.266, 5.858, 24.735], [7.025, 8.704, 22.73], [10.447, 3.354, 17.128], [0.021, 6.178, 22.913], [6.686, 3.167, 17.226], [5.286, 1.73, 17.43], [1.769, 5.858, 24.729], [3.52, 6.179, 22.913], [1.767, 3.419, 24.668], [7.02, 6.18, 22.92], [2.159, 5.664, 16.931], [3.514, 3.448, 22.718], [0.018, 4.708, 24.298], [3.564, 2.477, 19.258], [0.02, 8.699, 22.727], [3.542, 5.107, 19.068], [0.067, 3.609, 20.555], [3.517, 4.709, 24.299], [5.27, 2.044, 23.206], [8.753, 7.462, 20.993], [0.112, 2.113, 18.938], [7.022, 9.962, 24.311], [5.149, 7.552, 21.028], [1.77, 2.044, 23.2], [7.001, 8.959, 20.534], [1.774, 8.67, 24.677], [8.769, 3.42, 24.672], [0.016, 3.45, 22.715], [5.238, 6.331, 19.325], [6.883, 3.772, 20.635], [8.667, 1.057, 19.285], [8.943, 10.005, 20.575], [7.019, 3.453, 22.72], [7.021, 0.929, 22.922], [8.772, 8.671, 24.685], [8.834, 2.276, 21.015], [9.566, 10.272, 17.866], [7.019, 4.709, 24.304], [5.277, 1.076, 19.423], [2.024, 1.176, 19.14], [7.033, 2.35, 19.224], [8.776, 0.613, 24.733], [0.105, 8.689, 20.633], [10.343, 4.094, 15.167], [8.752, 4.85, 20.652], [6.868, 7.56, 19.112], [6.973, 10.398, 19.05], [3.529, 8.702, 22.726], [1.483, 10.078, 20.241], [8.772, 7.298, 23.213], [3.644, 7.726, 18.874], [3.544, 4.279, 17.234], [6.498, 4.724, 18.718], [7.847, 4.127, 12.999], [8.926, 6.277, 19.238], [0.16, 10.29, 16.378], [8.942, 7.39, 9.673], [3.791, 1.536, 15.307], [1.797, 0.174, 17.204], [2.569, 8.116, 12.343], [3.089, 7.36, 16.867], [6.649, 5.998, 11.309], [8.586, 2.609, 17.286], [6.227, 2.45, 15.176], [4.687, 6.381, 16.998], [10.449, 1.559, 15.771], [1.604, 4.765, 20.831], [6.612, 4.814, 15.947], [9.907, 2.848, 13.844], [5.755, 4.108, 14.394], [3.893, 4.041, 15.162], [4.549, 2.257, 13.107]]}, "structure_after_r2SCAN": {"cell_angstrom": [10.5, 10.5, 30.0], "elements": "O O O O O Si O Si O O O O Si O Si O Si O Si O O O O Si O Si Si Si O Si O O O Si O Si Si O Si Si O O Si O O Si O Si O O O O O O O Si Si O O O O Si O O O O O O Si O O Si O Hf O O O O Hf Hf O O Hf O O Hf O O Hf O Hf O O O O O Hf O Hf O O O O O O O Hf O O O Hf Hf Hf O O Hf O Hf Hf O O O Hf Hf Hf O O O O O O Hf Hf Hf O O Hf O O O O O O Hf O Te O O Te Te Sr Sr O O Te O O O O O O O Te Te O O", "tags": "0001011101010110011000000001011011100000001011011100110001011111101111011222212112112211212122221211222212212112211212122211112221121112111112121111111111111111111111", "positions_angstrom": [[1.98, 3.914, 8.024], [7.871, 2.614, 8.142], [5.545, 5.747, 6.646], [4.627, 7.45, 10.086], [4.013, 0.08, 6.066], [1.105, 0.866, 12.33], [1.44, 5.817, 12.585], [0.252, 5.219, 11.691], [9.98, 6.447, 5.264], [10.098, 0.245, 12.45], [4.756, 4.007, 8.414], [5.568, 0.763, 10.76], [0.583, 4.335, 8.754], [6.56, 8.982, 10.429], [3.272, 9.414, 12.024], [0.914, 9.46, 9.004], [7.845, 2.907, 6.527], [10.362, 3.72, 12.055], [2.035, 0.038, 9.618], [8.814, 4.104, 6.006], [8.344, 1.584, 5.692], [6.611, 7.559, 8.323], [1.002, 4.284, 5.611], [5.262, 9.753, 6.682], [1.362, 9.98, 6.49], [8.335, 0.04, 6.214], [10.143, 5.045, 6.105], [8.885, 0.112, 11.351], [5.351, 8.254, 6.059], [4.435, 3.769, 9.939], [9.165, 9.43, 10.37], [2.798, 0.661, 8.318], [9.251, 5.997, 11.663], [6.131, 10.031, 11.612], [1.087, 2.067, 13.397], [9.176, 7.733, 5.903], [5.084, 4.227, 6.844], [10.095, 8.07, 7.2], [2.203, 3.553, 6.436], [0.196, 9.522, 7.555], [6.27, 3.27, 6.276], [4.989, 9.603, 8.269], [4.788, 2.022, 11.402], [9.394, 0.018, 7.469], [8.658, 1.553, 10.555], [4.902, 6.242, 11.183], [2.123, 1.965, 6.131], [2.683, 6.758, 13.118], [7.535, 10.384, 12.31], [3.912, 5.157, 10.503], [6.756, 10.362, 6.553], [8.835, 9.25, 5.285], [4.244, 6.376, 12.655], [4.858, 9.414, 12.459], [10.26, 2.956, 8.927], [2.582, 0.539, 6.718], [6.294, 7.138, 6.776], [3.191, 9.787, 10.447], [7.734, 7.048, 6.095], [3.261, 10.295, 18.824], [8.228, 4.197, 10.174], [7.863, 4.954, 11.612], [5.704, 3.324, 10.887], [2.657, 7.157, 14.64], [1.299, 1.0, 10.697], [10.331, 5.324, 7.707], [2.355, -0.046, 12.886], [0.711, 5.231, 10.094], [8.728, 2.781, 9.526], [3.559, 2.47, 10.338], [3.7, 4.014, 6.028], [5.581, 8.462, 9.283], [4.884, 9.88, 20.641], [1.4, 7.111, 22.97], [4.897, 0.428, 24.497], [-0.351, 0.741, 22.671], [4.896, 3.235, 24.435], [1.466, 7.559, 20.911], [8.4, 1.861, 22.965], [3.0, 3.727, 20.482], [1.731, 2.866, 16.945], [1.397, 0.428, 24.492], [3.096, 8.795, 20.325], [5.024, 2.15, 20.834], [4.901, 8.488, 24.444], [4.9, 7.112, 22.974], [9.997, 4.633, 18.463], [1.351, 2.066, 20.749], [3.15, 9.777, 24.069], [4.856, 4.774, 20.687], [-0.349, 9.779, 24.067], [10.026, 7.362, 18.751], [3.149, 0.742, 22.677], [8.4, 5.676, 24.495], [4.894, 5.674, 24.497], [6.653, 8.52, 22.492], [10.154, 3.35, 16.946], [-0.351, 5.994, 22.675], [6.331, 3.107, 16.984], [4.96, 1.59, 17.186], [1.398, 5.675, 24.49], [3.149, 5.995, 22.675], [1.396, 3.235, 24.43], [6.648, 5.996, 22.682], [1.796, 5.473, 16.633], [3.142, 3.265, 22.48], [-0.354, 4.524, 24.06], [3.222, 2.338, 19.028], [-0.351, 8.515, 22.489], [3.12, 4.942, 18.802], [-0.302, 3.475, 20.346], [3.145, 4.525, 24.061], [4.898, 1.861, 22.968], [8.403, 7.262, 20.728], [-0.29, 2.014, 18.664], [6.65, 9.778, 24.073], [4.778, 7.401, 20.799], [1.398, 1.86, 22.961], [6.596, 8.778, 20.325], [1.402, 8.486, 24.439], [8.398, 3.237, 24.434], [-0.356, 3.266, 22.476], [4.85, 6.189, 19.108], [6.511, 3.596, 20.389], [8.331, 0.844, 19.15], [8.573, 9.809, 20.388], [6.647, 3.269, 22.482], [6.649, 0.746, 22.684], [8.401, 8.487, 24.447], [8.482, 2.106, 20.804], [9.123, 10.249, 17.548], [6.647, 4.526, 24.066], [4.928, 0.919, 19.159], [1.66, 1.058, 18.88], [6.775, 2.209, 18.91], [8.404, 0.429, 24.494], [-0.242, 8.514, 20.4], [10.202, 4.092, 14.948], [8.358, 4.684, 20.378], [6.49, 7.384, 18.893], [6.62, 10.235, 18.87], [3.158, 8.519, 22.487], [1.082, 9.928, 19.947], [8.4, 7.114, 22.975], [3.231, 7.576, 18.702], [3.192, 4.131, 17.022], [6.078, 4.58, 18.493], [7.795, 4.132, 12.945], [8.56, 6.139, 18.984], [-0.242, 10.246, 16.103], [8.894, 7.365, 9.659], [3.552, 1.334, 15.132], [1.388, 0.045, 16.946], [2.474, 8.047, 12.15], [2.637, 7.222, 16.762], [6.544, 5.955, 11.242], [8.26, 2.928, 16.842], [5.958, 2.36, 14.957], [4.268, 6.327, 16.817], [10.085, 1.535, 15.579], [1.247, 4.607, 20.667], [6.123, 4.78, 15.715], [9.712, 2.826, 13.706], [5.394, 3.979, 14.182], [3.559, 3.849, 14.832], [4.383, 1.883, 12.889]]}, "run_times": ["melt and quench of 2 cells with the learned potential PET-MAD, 64 runs (166 atoms): 2,461 to 4,590 s each on 4 vCPUs (AMD EPYC, Intel Xeon).", "r²SCAN relaxation, 128 runs (166 atoms): 135 to 1,340 s each on 16 vCPUs (AMD EPYC, Intel Xeon).", "HSE06 single point, 3 runs (166 atoms): 553 to 999 s each on 16 vCPUs (AMD EPYC, Intel Xeon)."]}